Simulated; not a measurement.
{"material": "amorphous Y₀.₈Ga₀.₂O₁.₅ on GaN", "family": "amorphous insulators on GaN and silicon carbide", "design": {"channel": "GaN", "host": "Y", "guest": "Ga", "share": 0.2, "nitrogen": 0}, "what": "one periodic stack of amorphous Y₀.₈Ga₀.₂O₁.₅ and GaN(0001), with two interfaces", "formula": "Ga129Y35H18N120O75", "method": "Quenched from the melt with the learned potential PET-MAD, and partly relaxed in r²SCAN with the channel's inner planes held. The barriers use this stack's line-up, HSE06 edges for the channel, and dielectric-dependent PBE0 edges for the vibrating glass. The channel is two mirrored halves, whose backs are capped with hydrogen and face each other across a gap.", "check_against_measurements": {"summary": "Barriers for holes were compared with 18 photoemission values from three groups, mostly of simple oxides on GaN. A change of insulator within one group's values was 0.63 eV off, against 1.03 eV for predicting no change, but among the metal oxides alone it was hardly better than predicting no change. Barriers for electrons failed the same check (1.6 eV off, no better than no change), and oxynitrides, the interface's own dipole and the other properties are unchecked.", "properties": {"barrier for holes": {"bar": "missed, with an error in a change of 0.63 eV, where 0.5 was allowed and predicting no change gives 1.03", "least_change_taken_as_resolved": "0.65 eV"}}, "failed": {"barrier for electrons": "an error in a change of 1.63 eV, against a bar of 0.50 and 1.60 for predicting no change"}}, "known_limit": "Against 12 measured cases on GaN and SiC, ten of this method's conduction edges were within about 0.8 eV, as often high as low. MgO's was about 3 eV too low, and that of an oxide of Al and Ti 1.5 eV too high. So a change in the barrier for electrons between insulators was no better than predicting none.", "caveats": ["By our own rule, a cell is partly crystallised if its cations' strongest Bragg peak is over half a perfect crystal's. Glassy ones have 0.15 to 0.4 of it, and some lie between.", "The hybrid's gaps of these glasses can miss those of real films by about 2 eV either way. Silica's is 9.9 eV against a measured 8.9 (Afanas'ev and Stesmans, 2000), and MgO's barriers on GaN are 2.3 eV for holes and 0.1 for electrons, against a measured 1.2 and 2.8 (Supardan and colleagues, 2019)."], "quench_ps": 13.8, "partly_crystallised": false, "strongest_bragg_peak_of_the_cations": 0.324, "barriers_ev": {"electrons": 1.478, "holes": 0.903}, "r2scan_gap_at_one_k_point_ev": 2.186, "largest_force_left_ev_angstrom": 0.166, "structure_from_learned_potential": {"lattice_angstrom": [[9.567, 5.524, 0.0], [-9.567, 5.524, 0.0], [0.0, 0.0, 48.189]], "sites_fractional": [["Ga", 0.9997, 0.5022, 0.5815], ["Ga", 0.1673, 0.8381, 0.5818], ["Ga", 0.0007, 0.0041, 0.5846], ["Ga", 0.1682, 0.3369, 0.58], ["Ga", 0.3358, 0.6718, 0.5836], ["Ga", 0.3352, 0.1739, 0.5816], ["Ga", 0.503, 0.5012, 0.5829], ["Ga", 0.6699, 0.8362, 0.5828], ["Ga", 0.4953, 0.998, 0.5804], ["Ga", 0.6659, 0.3338, 0.5833], ["Ga", 0.8289, 0.666, 0.5821], ["Ga", 0.829, 0.166, 0.581], ["N", 0.1687, 0.671, 0.5692], ["N", 0.3304, 0.0041, 0.5685], ["N", 0.1655, 0.1683, 0.5685], ["N", 0.3362, 0.5049, 0.5696], ["N", 0.5007, 0.8339, 0.5686], ["N", 0.5025, 0.3365, 0.5686], ["N", 0.6654, 0.6663, 0.5686], ["N", 0.8366, 0.0031, 0.5689], ["N", 0.6634, 0.1663, 0.5687], ["N", 0.8323, 0.4997, 0.5688], ["N", 0.9982, 0.8364, 0.5702], ["N", 0.9988, 0.3349, 0.5688], ["Ga", 0.1675, 0.6675, 0.5286], ["Ga", 0.3327, 0.0007, 0.5281], ["Ga", 0.1659, 0.1659, 0.5283], ["Ga", 0.3346, 0.5014, 0.5287], ["Ga", 0.5002, 0.8329, 0.5284], ["Ga", 0.5007, 0.3341, 0.5284], ["Ga", 0.6662, 0.6664, 0.5285], ["Ga", 0.8341, 1.0, 0.5287], ["Ga", 0.6663, 0.1671, 0.5283], ["Ga", 0.8327, 0.4997, 0.5285], ["Ga", 0.9993, 0.834, 0.529], ["Ga", 0.9996, 0.3336, 0.5281], ["N", 0.0, 0.5, 0.5151], ["N", 0.1667, 0.8333, 0.5151], ["N", 0.0, 0.0, 0.5151], ["N", 0.1667, 0.3333, 0.5151], ["N", 0.3333, 0.6667, 0.5151], ["N", 0.3333, 0.1667, 0.5151], ["N", 0.5, 0.5, 0.5151], ["N", 0.6667, 0.8333, 0.5151], ["N", 0.5, 0.0, 0.5151], ["N", 0.6667, 0.3333, 0.5151], ["N", 0.8333, 0.6667, 0.5151], ["N", 0.8333, 0.1667, 0.5151], ["Ga", 0.0, 0.5, 0.4744], ["Ga", 0.1667, 0.8333, 0.4744], ["Ga", 0.0, 0.0, 0.4744], ["Ga", 0.1667, 0.3333, 0.4744], ["Ga", 0.3333, 0.6667, 0.4744], ["Ga", 0.3333, 0.1667, 0.4744], ["Ga", 0.5, 0.5, 0.4744], ["Ga", 0.6667, 0.8333, 0.4744], ["Ga", 0.5, 0.0, 0.4744], ["Ga", 0.6667, 0.3333, 0.4744], ["Ga", 0.8333, 0.6667, 0.4744], ["Ga", 0.8333, 0.1667, 0.4744], ["N", 0.1667, 0.6667, 0.4612], ["N", 0.3333, 1.0, 0.4612], ["N", 0.1667, 0.1667, 0.4612], ["N", 0.3333, 0.5, 0.4612], ["N", 0.5, 0.8333, 0.4612], ["N", 0.5, 0.3333, 0.4612], ["N", 0.6667, 0.6667, 0.4612], ["N", 0.8333, 1.0, 0.4612], ["N", 0.6667, 0.1667, 0.4612], ["N", 0.8333, 0.5, 0.4612], ["N", 0.0, 0.8333, 0.4612], ["N", 1.0, 0.3333, 0.4612], ["Ga", 0.1667, 0.6667, 0.4206], ["Ga", 0.3333, 1.0, 0.4206], ["Ga", 0.1667, 0.1667, 0.4206], ["Ga", 0.3333, 0.5, 0.4206], ["Ga", 0.5, 0.8333, 0.4206], ["Ga", 0.5, 0.3333, 0.4206], ["Ga", 0.6667, 0.6667, 0.4206], ["Ga", 0.8333, 1.0, 0.4206], ["Ga", 0.6667, 0.1667, 0.4206], ["Ga", 0.8333, 0.5, 0.4206], ["Ga", 0.0, 0.8333, 0.4206], ["Ga", 1.0, 0.3333, 0.4206], ["N", 0.0, 0.5, 0.4073], ["N", 0.1667, 0.8333, 0.4073], ["N", 0.0, 0.0, 0.4073], ["N", 0.1667, 0.3333, 0.4073], ["N", 0.3333, 0.6667, 0.4073], ["N", 0.3333, 0.1667, 0.4073], ["N", 0.5, 0.5, 0.4073], ["N", 0.6667, 0.8333, 0.4073], ["N", 0.5, 0.0, 0.4073], ["N", 0.6667, 0.3333, 0.4073], ["N", 0.8333, 0.6667, 0.4073], ["N", 0.8333, 0.1667, 0.4073], ["Ga", 0.0, 0.5, 0.3667], ["Ga", 0.1667, 0.8333, 0.3667], ["Ga", 0.0, 0.0, 0.3667], ["Ga", 0.1667, 0.3333, 0.3667], ["Ga", 0.3333, 0.6667, 0.3667], ["Ga", 0.3333, 0.1667, 0.3667], ["Ga", 0.5, 0.5, 0.3667], ["Ga", 0.6667, 0.8333, 0.3667], ["Ga", 0.5, 0.0, 0.3667], ["Ga", 0.6667, 0.3333, 0.3667], ["Ga", 0.8333, 0.6667, 0.3667], ["Ga", 0.8333, 0.1667, 0.3667], ["N", 0.1667, 0.6667, 0.3534], ["N", 0.3333, 1.0, 0.3534], ["N", 0.1667, 0.1667, 0.3534], ["N", 0.3333, 0.5, 0.3534], ["N", 0.5, 0.8333, 0.3534], ["N", 0.5, 0.3333, 0.3534], ["N", 0.6667, 0.6667, 0.3534], ["N", 0.8333, 1.0, 0.3534], ["N", 0.6667, 0.1667, 0.3534], ["N", 0.8333, 0.5, 0.3534], ["N", 0.0, 0.8333, 0.3534], ["N", 1.0, 0.3333, 0.3534], ["H", 0.3333, 1.0, 0.3322], ["H", 0.1667, 0.1667, 0.3322], ["H", 0.3333, 0.5, 0.3322], ["H", 0.5, 0.8333, 0.3322], ["H", 0.6667, 0.6667, 0.3322], ["H", 0.6667, 0.1667, 0.3322], ["H", 0.8333, 0.5, 0.3322], ["H", 0.0, 0.8333, 0.3322], ["H", 1.0, 0.3333, 0.3322], ["Ga", 0.0057, 0.5018, 0.9982], ["Ga", 0.1667, 0.8329, 1.0], ["Ga", 0.0027, 0.0017, 0.0021], ["Ga", 0.1685, 0.3365, 0.0023], ["Ga", 0.3411, 0.6761, 0.9984], ["Ga", 0.3304, 0.1686, 0.9995], ["Ga", 0.5011, 0.5032, 0.0084], ["Ga", 0.67, 0.8401, 0.0005], ["Ga", 0.5005, 0.0075, 0.9994], ["Ga", 0.6732, 0.3374, 0.9977], ["Ga", 0.8367, 0.6699, 0.0003], ["Ga", 0.8394, 0.1673, 0.9993], ["N", 0.1712, 0.6673, 0.0127], ["N", 0.3319, 0.0033, 0.0133], ["N", 0.1679, 0.1694, 0.0145], ["N", 0.3366, 0.5076, 0.0143], ["N", 0.504, 0.8402, 0.013], ["N", 0.5031, 0.3351, 0.0126], ["N", 0.6694, 0.6708, 0.0135], ["N", 0.8356, 0.0013, 0.0144], ["N", 0.6712, 0.1713, 0.0124], ["N", 0.8385, 0.5037, 0.0122], ["N", 0.0011, 0.8336, 0.0142], ["N", 0.0019, 0.3373, 0.0138], ["Ga", 0.1669, 0.6663, 0.0533], ["Ga", 0.333, 0.9999, 0.0536], ["Ga", 0.167, 0.1665, 0.0544], ["Ga", 0.3317, 0.5014, 0.055], ["Ga", 0.5001, 0.8343, 0.0535], ["Ga", 0.5006, 0.331, 0.0543], ["Ga", 0.6695, 0.6697, 0.0549], ["Ga", 0.8337, 0.001, 0.0543], ["Ga", 0.6674, 0.1671, 0.0531], ["Ga", 0.8346, 0.5002, 0.0531], ["Ga", 0.0007, 0.8335, 0.0542], ["Ga", 0.9993, 0.3339, 0.0539], ["N", 0.0, 0.5, 0.0672], ["N", 0.1667, 0.8333, 0.0672], ["N", 0.0, 0.0, 0.0672], ["N", 0.1667, 0.3333, 0.0672], ["N", 0.3333, 0.6667, 0.0672], ["N", 0.3333, 0.1667, 0.0672], ["N", 0.5, 0.5, 0.0672], ["N", 0.6667, 0.8333, 0.0672], ["N", 0.5, 0.0, 0.0672], ["N", 0.6667, 0.3333, 0.0672], ["N", 0.8333, 0.6667, 0.0672], ["N", 0.8333, 0.1667, 0.0672], ["Ga", 0.0, 0.5, 0.1078], ["Ga", 0.1667, 0.8333, 0.1078], ["Ga", 0.0, 0.0, 0.1078], ["Ga", 0.1667, 0.3333, 0.1078], ["Ga", 0.3333, 0.6667, 0.1078], ["Ga", 0.3333, 0.1667, 0.1078], ["Ga", 0.5, 0.5, 0.1078], ["Ga", 0.6667, 0.8333, 0.1078], ["Ga", 0.5, 0.0, 0.1078], ["Ga", 0.6667, 0.3333, 0.1078], ["Ga", 0.8333, 0.6667, 0.1078], ["Ga", 0.8333, 0.1667, 0.1078], ["N", 0.1667, 0.6667, 0.1211], ["N", 0.3333, 1.0, 0.1211], ["N", 0.1667, 0.1667, 0.1211], ["N", 0.3333, 0.5, 0.1211], ["N", 0.5, 0.8333, 0.1211], ["N", 0.5, 0.3333, 0.1211], ["N", 0.6667, 0.6667, 0.1211], ["N", 0.8333, 1.0, 0.1211], ["N", 0.6667, 0.1667, 0.1211], ["N", 0.8333, 0.5, 0.1211], ["N", 0.0, 0.8333, 0.1211], ["N", 1.0, 0.3333, 0.1211], ["Ga", 0.1667, 0.6667, 0.1617], ["Ga", 0.3333, 1.0, 0.1617], ["Ga", 0.1667, 0.1667, 0.1617], ["Ga", 0.3333, 0.5, 0.1617], ["Ga", 0.5, 0.8333, 0.1617], ["Ga", 0.5, 0.3333, 0.1617], ["Ga", 0.6667, 0.6667, 0.1617], ["Ga", 0.8333, 1.0, 0.1617], ["Ga", 0.6667, 0.1667, 0.1617], ["Ga", 0.8333, 0.5, 0.1617], ["Ga", 0.0, 0.8333, 0.1617], ["Ga", 1.0, 0.3333, 0.1617], ["N", 0.0, 0.5, 0.175], ["N", 0.1667, 0.8333, 0.175], ["N", 0.0, 0.0, 0.175], ["N", 0.1667, 0.3333, 0.175], ["N", 0.3333, 0.6667, 0.175], ["N", 0.3333, 0.1667, 0.175], ["N", 0.5, 0.5, 0.175], ["N", 0.6667, 0.8333, 0.175], ["N", 0.5, 0.0, 0.175], ["N", 0.6667, 0.3333, 0.175], ["N", 0.8333, 0.6667, 0.175], ["N", 0.8333, 0.1667, 0.175], ["Ga", 0.0, 0.5, 0.2156], ["Ga", 0.1667, 0.8333, 0.2156], ["Ga", 0.0, 0.0, 0.2156], ["Ga", 0.1667, 0.3333, 0.2156], ["Ga", 0.3333, 0.6667, 0.2156], ["Ga", 0.3333, 0.1667, 0.2156], ["Ga", 0.5, 0.5, 0.2156], ["Ga", 0.6667, 0.8333, 0.2156], ["Ga", 0.5, 0.0, 0.2156], ["Ga", 0.6667, 0.3333, 0.2156], ["Ga", 0.8333, 0.6667, 0.2156], ["Ga", 0.8333, 0.1667, 0.2156], ["N", 0.1667, 0.6667, 0.2289], ["N", 0.3333, 1.0, 0.2289], ["N", 0.1667, 0.1667, 0.2289], ["N", 0.3333, 0.5, 0.2289], ["N", 0.5, 0.8333, 0.2289], ["N", 0.5, 0.3333, 0.2289], ["N", 0.6667, 0.6667, 0.2289], ["N", 0.8333, 1.0, 0.2289], ["N", 0.6667, 0.1667, 0.2289], ["N", 0.8333, 0.5, 0.2289], ["N", 0.0, 0.8333, 0.2289], ["N", 1.0, 0.3333, 0.2289], ["H", 0.3333, 1.0, 0.25], ["H", 0.1667, 0.1667, 0.25], ["H", 0.3333, 0.5, 0.25], ["H", 0.5, 0.8333, 0.25], ["H", 0.6667, 0.6667, 0.25], ["H", 0.6667, 0.1667, 0.25], ["H", 0.8333, 0.5, 0.25], ["H", 0.0, 0.8333, 0.25], ["H", 1.0, 0.3333, 0.25], ["O", 0.0556, 0.9176, 0.6861], ["Y", 0.9831, 0.6714, 0.8272], ["Y", 0.5974, 0.5434, 0.8217], ["O", 0.1599, 0.8386, 0.6217], ["O", 0.5879, 0.5781, 0.7776], ["O", 0.8802, 0.0415, 0.7266], ["O", 0.4715, 0.6617, 0.8359], ["O", 0.4591, 0.9681, 0.852], ["O", 0.6359, 0.1087, 0.8007], ["O", 0.1787, 0.7675, 0.7223], ["O", 0.6162, 0.584, 0.6785], ["Y", 0.0554, 0.1328, 0.7608], ["O", 0.7004, 0.0952, 0.9074], ["Y", 0.5195, 0.1781, 0.8266], ["O", 0.0276, 0.9298, 0.7479], ["O", 0.6177, 0.5422, 0.9102], ["O", 0.8527, 0.6551, 0.735], ["O", 0.5365, 0.0029, 0.7273], ["O", 0.1755, 0.3571, 0.852], ["Y", 0.499, 0.3634, 0.937], ["Y", 0.542, 0.6869, 0.6476], ["O", 0.5927, 0.8597, 0.7783], ["O", 0.1516, 0.817, 0.9623], ["O", 0.0158, 0.5241, 0.6199], ["Ga", 0.0545, 0.9385, 0.8884], ["Y", 0.8271, 0.3321, 0.7947], ["O", 0.4702, 0.9915, 0.6182], ["Y", 0.0359, 0.4348, 0.8758], ["O", 0.523, 0.3663, 0.7277], ["Y", 0.6906, 0.448, 0.8799], ["O", 0.5892, 0.8, 0.8985], ["O", 0.413, 0.9438, 0.9072], ["O", 0.1984, 0.0923, 0.9085], ["Y", 0.454, 0.6534, 0.7638], ["O", 0.9464, 0.3575, 0.8331], ["O", 0.6635, 0.3197, 0.6212], ["Ga", 0.0014, 0.6754, 0.6328], ["Y", 0.8171, 0.2874, 0.935], ["O", 0.4837, 0.0091, 0.9619], ["O", 0.3337, 0.4925, 0.6635], ["O", 0.7829, 0.6102, 0.8466], ["O", 0.9128, 0.1878, 0.7828], ["O", 0.5172, 0.2349, 0.9072], ["O", 0.1337, 0.8483, 0.8004], ["Ga", 0.0914, 0.7612, 0.6898], ["O", 0.013, 0.5012, 0.9589], ["O", 0.089, 0.0927, 0.8044], ["O", 0.3124, 0.1349, 0.8387], ["O", 0.6787, 0.3547, 0.9599], ["Y", 0.0759, 0.1588, 0.6949], ["O", 0.0011, 0.995, 0.9639], ["Ga", 0.3299, 0.3493, 0.6381], ["O", 0.025, 0.0393, 0.6235], ["Y", 0.0975, 0.1818, 0.9368], ["Y", 0.5309, 0.8754, 0.9361], ["O", 0.0153, 0.2682, 0.6665], ["O", 0.8933, 0.8879, 0.9118], ["O", 0.6551, 0.2475, 0.8617], ["Y", 0.5764, 0.9044, 0.8223], ["O", 0.325, 0.1823, 0.9615], ["O", 0.1365, 0.6323, 0.8468], ["Y", 0.6919, 0.4755, 0.7582], ["Y", 0.8689, 0.8345, 0.7167], ["Y", 0.4087, 0.4466, 0.7036], ["O", 0.278, 0.2356, 0.6716], ["Y", 0.4675, 0.5847, 0.8862], ["O", 0.833, 0.6472, 0.6202], ["O", 0.257, 0.5547, 0.783], ["O", 0.0204, 0.0778, 0.87], ["O", 0.1659, 0.3404, 0.6193], ["O", 0.2168, 0.7198, 0.6685], ["O", 0.6758, 0.2931, 0.677], ["O", 0.771, 0.9915, 0.8418], ["O", 0.6817, 0.8292, 0.6193], ["O", 0.6378, 0.3762, 0.8038], ["Y", 0.9791, 0.6576, 0.9356], ["O", 0.6849, 0.8456, 0.9619], ["Y", 0.1526, 0.5023, 0.6506], ["Y", 0.2636, 0.81, 0.8752], ["O", 0.3221, 0.395, 0.9131], ["Y", 0.2716, 0.2468, 0.8726], ["Ga", 0.1569, 0.9937, 0.8225], ["O", 0.4296, 0.648, 0.7194], ["Y", 0.2955, 0.9965, 0.937], ["O", 0.487, 0.4227, 0.8588], ["Ga", 0.3701, 0.8467, 0.6435], ["Y", 0.7056, 0.0604, 0.7569], ["Y", 0.5673, 0.2065, 0.7144], ["Ga", 0.5549, 0.1037, 0.8876], ["O", 0.1946, 0.3521, 0.9652], ["O", 0.5179, 0.8572, 0.666], ["O", 0.3669, 0.6849, 0.9602], ["Y", 0.2287, 0.0336, 0.6498], ["O", 0.721, 0.2812, 0.7501], ["Y", 0.2464, 0.5406, 0.8251], ["O", 0.3374, 0.68, 0.6225], ["O", 0.2533, 0.6116, 0.8949], ["O", 0.83, 0.1676, 0.6199], ["Y", 0.3953, 0.8211, 0.704], ["Ga", 0.9909, 0.1799, 0.6327], ["Y", 0.975, 0.1667, 0.8293], ["O", 0.4994, 0.4892, 0.6218], ["O", 0.0903, 0.8734, 0.8544], ["Y", 0.208, 0.5082, 0.9363], ["O", 0.0212, 0.3138, 0.9139], ["O", 0.8896, 0.4803, 0.9025], ["Y", 0.7861, 0.9758, 0.8856], ["O", 0.8333, 0.6873, 0.9617], ["O", 0.3336, 0.1976, 0.6194], ["O", 0.3885, 0.0049, 0.6702], ["O", 0.1159, 0.8186, 0.9063], ["O", 0.8682, 0.1702, 0.9623], ["Ga", 0.8407, 0.848, 0.9484], ["Y", 0.0534, 0.753, 0.7589], ["Y", 0.7086, 0.4847, 0.6541], ["O", 0.1947, 0.2814, 0.7278], ["O", 0.917, 0.5642, 0.7864], ["O", 0.9407, 0.6271, 0.6696], ["Y", 0.6407, 0.1416, 0.6445]]}, "structure_after_r2scan": {"lattice_angstrom": [[9.567, 5.524, 0.0], [-9.567, 5.524, 0.0], [0.0, 0.0, 48.189]], "sites_fractional": [["Ga", 0.9979, 0.499, 0.5815], ["Ga", 0.1643, 0.8347, 0.5818], ["Ga", 0.9986, 0.0002, 0.5844], ["Ga", 0.1651, 0.3329, 0.5797], ["Ga", 0.3324, 0.6652, 0.5823], ["Ga", 0.3324, 0.1699, 0.5815], ["Ga", 0.4988, 0.4968, 0.5821], ["Ga", 0.6669, 0.8329, 0.5831], ["Ga", 0.4908, 0.9936, 0.5811], ["Ga", 0.6629, 0.3297, 0.5838], ["Ga", 0.826, 0.6616, 0.5827], ["Ga", 0.8269, 0.1625, 0.581], ["N", 0.1662, 0.668, 0.569], ["N", 0.328, 0.0005, 0.5686], ["N", 0.1636, 0.1652, 0.5684], ["N", 0.3326, 0.4998, 0.5687], ["N", 0.4976, 0.8312, 0.5688], ["N", 0.5006, 0.3326, 0.5685], ["N", 0.6634, 0.6635, 0.5689], ["N", 0.8339, 0.9993, 0.5689], ["N", 0.6598, 0.1618, 0.5692], ["N", 0.8297, 0.4958, 0.5691], ["N", 0.995, 0.832, 0.5701], ["N", 0.9963, 0.332, 0.5687], ["Ga", 0.1671, 0.6672, 0.5285], ["Ga", 0.3325, 0.0002, 0.5282], ["Ga", 0.1658, 0.1656, 0.5283], ["Ga", 0.334, 0.5006, 0.5282], ["Ga", 0.5002, 0.833, 0.5285], ["Ga", 0.5007, 0.3336, 0.5285], ["Ga", 0.6664, 0.6663, 0.5287], ["Ga", 0.8338, 0.9995, 0.5287], ["Ga", 0.6656, 0.1665, 0.5286], ["Ga", 0.8323, 0.4993, 0.5287], ["Ga", 0.9989, 0.8335, 0.5291], ["Ga", 0.9993, 0.3333, 0.5281], ["N", 0.0, 0.5, 0.5151], ["N", 0.1667, 0.8333, 0.5151], ["N", 0.0, 0.0, 0.5151], ["N", 0.1667, 0.3333, 0.5151], ["N", 0.3333, 0.6667, 0.5151], ["N", 0.3333, 0.1667, 0.5151], ["N", 0.5, 0.5, 0.5151], ["N", 0.6667, 0.8333, 0.5151], ["N", 0.5, 0.0, 0.5151], ["N", 0.6667, 0.3333, 0.5151], ["N", 0.8333, 0.6667, 0.5151], ["N", 0.8333, 0.1667, 0.5151], ["Ga", 0.0, 0.5, 0.4744], ["Ga", 0.1667, 0.8333, 0.4744], ["Ga", 0.0, 0.0, 0.4744], ["Ga", 0.1667, 0.3333, 0.4744], ["Ga", 0.3333, 0.6667, 0.4744], ["Ga", 0.3333, 0.1667, 0.4744], ["Ga", 0.5, 0.5, 0.4744], ["Ga", 0.6667, 0.8333, 0.4744], ["Ga", 0.5, 0.0, 0.4744], ["Ga", 0.6667, 0.3333, 0.4744], ["Ga", 0.8333, 0.6667, 0.4744], ["Ga", 0.8333, 0.1667, 0.4744], ["N", 0.1667, 0.6667, 0.4612], ["N", 0.3333, 1.0, 0.4612], ["N", 0.1667, 0.1667, 0.4612], ["N", 0.3333, 0.5, 0.4612], ["N", 0.5, 0.8333, 0.4612], ["N", 0.5, 0.3333, 0.4612], ["N", 0.6667, 0.6667, 0.4612], ["N", 0.8333, 1.0, 0.4612], ["N", 0.6667, 0.1667, 0.4612], ["N", 0.8333, 0.5, 0.4612], ["N", 0.0, 0.8333, 0.4612], ["N", 1.0, 0.3333, 0.4612], ["Ga", 0.1667, 0.6667, 0.4206], ["Ga", 0.3333, 1.0, 0.4206], ["Ga", 0.1667, 0.1667, 0.4206], ["Ga", 0.3333, 0.5, 0.4206], ["Ga", 0.5, 0.8333, 0.4206], ["Ga", 0.5, 0.3333, 0.4206], ["Ga", 0.6667, 0.6667, 0.4206], ["Ga", 0.8333, 1.0, 0.4206], ["Ga", 0.6667, 0.1667, 0.4206], ["Ga", 0.8333, 0.5, 0.4206], ["Ga", 0.0, 0.8333, 0.4206], ["Ga", 1.0, 0.3333, 0.4206], ["N", 0.0, 0.5, 0.4073], ["N", 0.1667, 0.8333, 0.4073], ["N", 0.0, 0.0, 0.4073], ["N", 0.1667, 0.3333, 0.4073], ["N", 0.3333, 0.6667, 0.4073], ["N", 0.3333, 0.1667, 0.4073], ["N", 0.5, 0.5, 0.4073], ["N", 0.6667, 0.8333, 0.4073], ["N", 0.5, 0.0, 0.4073], ["N", 0.6667, 0.3333, 0.4073], ["N", 0.8333, 0.6667, 0.4073], ["N", 0.8333, 0.1667, 0.4073], ["Ga", 0.0, 0.5, 0.3667], ["Ga", 0.1667, 0.8333, 0.3667], ["Ga", 0.0, 0.0, 0.3667], ["Ga", 0.1667, 0.3333, 0.3667], ["Ga", 0.3333, 0.6667, 0.3667], ["Ga", 0.3333, 0.1667, 0.3667], ["Ga", 0.5, 0.5, 0.3667], ["Ga", 0.6667, 0.8333, 0.3667], ["Ga", 0.5, 0.0, 0.3667], ["Ga", 0.6667, 0.3333, 0.3667], ["Ga", 0.8333, 0.6667, 0.3667], ["Ga", 0.8333, 0.1667, 0.3667], ["N", 0.1667, 0.6667, 0.3534], ["N", 0.3333, 1.0, 0.3534], ["N", 0.1667, 0.1667, 0.3534], ["N", 0.3333, 0.5, 0.3534], ["N", 0.5, 0.8333, 0.3534], ["N", 0.5, 0.3333, 0.3534], ["N", 0.6667, 0.6667, 0.3534], ["N", 0.8333, 1.0, 0.3534], ["N", 0.6667, 0.1667, 0.3534], ["N", 0.8333, 0.5, 0.3534], ["N", 0.0, 0.8333, 0.3534], ["N", 1.0, 0.3333, 0.3534], ["H", 0.3333, 1.0, 0.3322], ["H", 0.1667, 0.1667, 0.3322], ["H", 0.3333, 0.5, 0.3322], ["H", 0.5, 0.8333, 0.3322], ["H", 0.6667, 0.6667, 0.3322], ["H", 0.6667, 0.1667, 0.3322], ["H", 0.8333, 0.5, 0.3322], ["H", 0.0, 0.8333, 0.3322], ["H", 1.0, 0.3333, 0.3322], ["Ga", 0.0064, 0.5002, 0.9977], ["Ga", 0.1648, 0.8296, 0.9995], ["Ga", 0.0028, 0.0002, 0.0019], ["Ga", 0.1687, 0.3352, 0.0016], ["Ga", 0.3402, 0.6727, 0.9981], ["Ga", 0.33, 0.1658, 0.9989], ["Ga", 0.5008, 0.5022, 0.0085], ["Ga", 0.6704, 0.8384, 0.0005], ["Ga", 0.4998, 0.0043, 0.9985], ["Ga", 0.6752, 0.3365, 0.9981], ["Ga", 0.8367, 0.6677, 0.0002], ["Ga", 0.8406, 0.1655, 0.9996], ["N", 0.1714, 0.6657, 0.0124], ["N", 0.3316, 0.0007, 0.0128], ["N", 0.1687, 0.1684, 0.0142], ["N", 0.336, 0.5058, 0.0143], ["N", 0.5037, 0.838, 0.0127], ["N", 0.5029, 0.3337, 0.0122], ["N", 0.6698, 0.6694, 0.0136], ["N", 0.8359, 0.9991, 0.0146], ["N", 0.6706, 0.1682, 0.0122], ["N", 0.8401, 0.503, 0.0125], ["N", 0.001, 0.8322, 0.0142], ["N", 0.0031, 0.3366, 0.0137], ["Ga", 0.1668, 0.666, 0.053], ["Ga", 0.3329, 0.9994, 0.0532], ["Ga", 0.1669, 0.1666, 0.0541], ["Ga", 0.3313, 0.5013, 0.0549], ["Ga", 0.5, 0.8342, 0.0533], ["Ga", 0.5004, 0.3306, 0.0541], ["Ga", 0.6697, 0.6697, 0.0548], ["Ga", 0.8338, 0.0006, 0.0543], ["Ga", 0.6671, 0.1662, 0.0529], ["Ga", 0.8351, 0.5003, 0.0531], ["Ga", 0.0008, 0.8333, 0.0541], ["Ga", 0.9996, 0.3342, 0.0537], ["N", 0.0, 0.5, 0.0672], ["N", 0.1667, 0.8333, 0.0672], ["N", 0.0, 0.0, 0.0672], ["N", 0.1667, 0.3333, 0.0672], ["N", 0.3333, 0.6667, 0.0672], ["N", 0.3333, 0.1667, 0.0672], ["N", 0.5, 0.5, 0.0672], ["N", 0.6667, 0.8333, 0.0672], ["N", 0.5, 0.0, 0.0672], ["N", 0.6667, 0.3333, 0.0672], ["N", 0.8333, 0.6667, 0.0672], ["N", 0.8333, 0.1667, 0.0672], ["Ga", 0.0, 0.5, 0.1078], ["Ga", 0.1667, 0.8333, 0.1078], ["Ga", 0.0, 0.0, 0.1078], ["Ga", 0.1667, 0.3333, 0.1078], ["Ga", 0.3333, 0.6667, 0.1078], ["Ga", 0.3333, 0.1667, 0.1078], ["Ga", 0.5, 0.5, 0.1078], ["Ga", 0.6667, 0.8333, 0.1078], ["Ga", 0.5, 0.0, 0.1078], ["Ga", 0.6667, 0.3333, 0.1078], ["Ga", 0.8333, 0.6667, 0.1078], ["Ga", 0.8333, 0.1667, 0.1078], ["N", 0.1667, 0.6667, 0.1211], ["N", 0.3333, 1.0, 0.1211], ["N", 0.1667, 0.1667, 0.1211], ["N", 0.3333, 0.5, 0.1211], ["N", 0.5, 0.8333, 0.1211], ["N", 0.5, 0.3333, 0.1211], ["N", 0.6667, 0.6667, 0.1211], ["N", 0.8333, 1.0, 0.1211], ["N", 0.6667, 0.1667, 0.1211], ["N", 0.8333, 0.5, 0.1211], ["N", 0.0, 0.8333, 0.1211], ["N", 1.0, 0.3333, 0.1211], ["Ga", 0.1667, 0.6667, 0.1617], ["Ga", 0.3333, 1.0, 0.1617], ["Ga", 0.1667, 0.1667, 0.1617], ["Ga", 0.3333, 0.5, 0.1617], ["Ga", 0.5, 0.8333, 0.1617], ["Ga", 0.5, 0.3333, 0.1617], ["Ga", 0.6667, 0.6667, 0.1617], ["Ga", 0.8333, 1.0, 0.1617], ["Ga", 0.6667, 0.1667, 0.1617], ["Ga", 0.8333, 0.5, 0.1617], ["Ga", 0.0, 0.8333, 0.1617], ["Ga", 1.0, 0.3333, 0.1617], ["N", 0.0, 0.5, 0.175], ["N", 0.1667, 0.8333, 0.175], ["N", 0.0, 0.0, 0.175], ["N", 0.1667, 0.3333, 0.175], ["N", 0.3333, 0.6667, 0.175], ["N", 0.3333, 0.1667, 0.175], ["N", 0.5, 0.5, 0.175], ["N", 0.6667, 0.8333, 0.175], ["N", 0.5, 0.0, 0.175], ["N", 0.6667, 0.3333, 0.175], ["N", 0.8333, 0.6667, 0.175], ["N", 0.8333, 0.1667, 0.175], ["Ga", 0.0, 0.5, 0.2156], ["Ga", 0.1667, 0.8333, 0.2156], ["Ga", 0.0, 0.0, 0.2156], ["Ga", 0.1667, 0.3333, 0.2156], ["Ga", 0.3333, 0.6667, 0.2156], ["Ga", 0.3333, 0.1667, 0.2156], ["Ga", 0.5, 0.5, 0.2156], ["Ga", 0.6667, 0.8333, 0.2156], ["Ga", 0.5, 0.0, 0.2156], ["Ga", 0.6667, 0.3333, 0.2156], ["Ga", 0.8333, 0.6667, 0.2156], ["Ga", 0.8333, 0.1667, 0.2156], ["N", 0.1667, 0.6667, 0.2289], ["N", 0.3333, 1.0, 0.2289], ["N", 0.1667, 0.1667, 0.2289], ["N", 0.3333, 0.5, 0.2289], ["N", 0.5, 0.8333, 0.2289], ["N", 0.5, 0.3333, 0.2289], ["N", 0.6667, 0.6667, 0.2289], ["N", 0.8333, 1.0, 0.2289], ["N", 0.6667, 0.1667, 0.2289], ["N", 0.8333, 0.5, 0.2289], ["N", 0.0, 0.8333, 0.2289], ["N", 1.0, 0.3333, 0.2289], ["H", 0.3333, 1.0, 0.25], ["H", 0.1667, 0.1667, 0.25], ["H", 0.3333, 0.5, 0.25], ["H", 0.5, 0.8333, 0.25], ["H", 0.6667, 0.6667, 0.25], ["H", 0.6667, 0.1667, 0.25], ["H", 0.8333, 0.5, 0.25], ["H", 0.0, 0.8333, 0.25], ["H", 1.0, 0.3333, 0.25], ["O", 0.0629, 0.9066, 0.6858], ["Y", 0.9611, 0.6422, 0.8267], ["Y", 0.5702, 0.4807, 0.8204], ["O", 0.1552, 0.8348, 0.6213], ["O", 0.5597, 0.5195, 0.7765], ["O", 0.8858, 0.0242, 0.7256], ["O", 0.4951, 0.6343, 0.8368], ["O", 0.3993, 0.8512, 0.8376], ["O", 0.6277, 0.0631, 0.7987], ["O", 0.1726, 0.7427, 0.7221], ["O", 0.6121, 0.5601, 0.6777], ["Y", 0.0551, 0.1107, 0.7608], ["O", 0.7031, 0.0819, 0.9102], ["Y", 0.4858, 0.1009, 0.8243], ["O", 0.0288, 0.9069, 0.7481], ["O", 0.6276, 0.5253, 0.9086], ["O", 0.8443, 0.6322, 0.7352], ["O", 0.5358, 0.9725, 0.727], ["O", 0.1784, 0.3588, 0.8488], ["Y", 0.5055, 0.3616, 0.938], ["Y", 0.5432, 0.6681, 0.6479], ["O", 0.6315, 0.8332, 0.775], ["O", 0.1436, 0.8074, 0.962], ["O", 0.0141, 0.5193, 0.6199], ["Ga", 0.0505, 0.9272, 0.8885], ["Y", 0.8021, 0.2956, 0.7962], ["O", 0.456, 0.9802, 0.6195], ["Y", 0.0294, 0.4137, 0.8744], ["O", 0.5211, 0.3379, 0.724], ["Y", 0.6783, 0.4085, 0.8789], ["O", 0.5925, 0.7873, 0.899], ["O", 0.4077, 0.9293, 0.9045], ["O", 0.2004, 0.082, 0.9076], ["Y", 0.4639, 0.634, 0.7629], ["O", 0.9053, 0.3133, 0.837], ["O", 0.6571, 0.3091, 0.6218], ["Ga", 0.9999, 0.672, 0.6325], ["Y", 0.8234, 0.283, 0.9359], ["O", 0.478, 0.9951, 0.9609], ["O", 0.3284, 0.4822, 0.6637], ["O", 0.7578, 0.5587, 0.8443], ["O", 0.9139, 0.172, 0.7827], ["O", 0.5347, 0.2304, 0.9113], ["O", 0.1075, 0.8202, 0.8005], ["Ga", 0.0935, 0.7509, 0.6897], ["O", 0.0128, 0.4958, 0.9584], ["O", 0.0916, 0.0799, 0.8048], ["O", 0.2961, 0.087, 0.8424], ["O", 0.686, 0.3538, 0.9605], ["Y", 0.0721, 0.1413, 0.6941], ["O", 0.0028, 0.9911, 0.9638], ["Ga", 0.3227, 0.3387, 0.6376], ["O", 0.0176, 0.0299, 0.623], ["Y", 0.1061, 0.1773, 0.9367], ["Y", 0.5274, 0.8586, 0.9356], ["O", 0.0135, 0.2567, 0.6665], ["O", 0.892, 0.8803, 0.9119], ["O", 0.6087, 0.1835, 0.8607], ["Y", 0.5906, 0.8645, 0.8184], ["O", 0.3238, 0.1727, 0.9607], ["O", 0.1089, 0.604, 0.8481], ["Y", 0.6826, 0.4399, 0.7559], ["Y", 0.8731, 0.8185, 0.7174], ["Y", 0.4042, 0.4218, 0.7028], ["O", 0.2749, 0.2242, 0.6709], ["Y", 0.4802, 0.5722, 0.8851], ["O", 0.828, 0.6384, 0.6208], ["O", 0.2896, 0.5977, 0.7864], ["O", 0.0204, 0.0724, 0.8701], ["O", 0.1598, 0.3332, 0.619], ["O", 0.2238, 0.7248, 0.6671], ["O", 0.696, 0.2832, 0.6776], ["O", 0.7736, 0.9762, 0.8421], ["O", 0.6671, 0.8243, 0.6197], ["O", 0.6032, 0.3097, 0.8038], ["Y", 0.9675, 0.6431, 0.9345], ["O", 0.6849, 0.8413, 0.9619], ["Y", 0.1457, 0.4895, 0.6506], ["Y", 0.2492, 0.7906, 0.8734], ["O", 0.3265, 0.3873, 0.9128], ["Y", 0.2615, 0.233, 0.8711], ["Ga", 0.1355, 0.9643, 0.8237], ["O", 0.4247, 0.6226, 0.7191], ["Y", 0.2901, 0.9824, 0.9366], ["O", 0.4765, 0.3885, 0.8606], ["Ga", 0.375, 0.8216, 0.6412], ["Y", 0.7103, 0.0394, 0.7553], ["Y", 0.558, 0.1723, 0.7113], ["Ga", 0.5584, 0.0957, 0.8937], ["O", 0.2016, 0.3512, 0.9647], ["O", 0.5098, 0.8355, 0.6662], ["O", 0.3646, 0.6751, 0.9599], ["Y", 0.252, 0.0284, 0.6509], ["O", 0.7127, 0.2513, 0.7499], ["Y", 0.2773, 0.5782, 0.8285], ["O", 0.3311, 0.6599, 0.6212], ["O", 0.258, 0.6044, 0.8928], ["O", 0.8268, 0.1623, 0.6196], ["Y", 0.3907, 0.7939, 0.7048], ["Ga", 0.9862, 0.1704, 0.6324], ["Y", 0.9731, 0.1564, 0.8284], ["O", 0.4868, 0.4802, 0.6205], ["O", 0.0552, 0.8421, 0.8547], ["Y", 0.2103, 0.5008, 0.9343], ["O", 0.0258, 0.3044, 0.9141], ["O", 0.8825, 0.4586, 0.9021], ["Y", 0.7866, 0.9676, 0.8856], ["O", 0.83, 0.6813, 0.9618], ["O", 0.3286, 0.1877, 0.6193], ["O", 0.4223, 0.0354, 0.6744], ["O", 0.1108, 0.8059, 0.9065], ["O", 0.876, 0.168, 0.9631], ["Ga", 0.8421, 0.8447, 0.9486], ["Y", 0.0426, 0.721, 0.7593], ["Y", 0.7181, 0.4692, 0.6559], ["O", 0.1925, 0.2579, 0.7275], ["O", 0.8944, 0.5293, 0.7864], ["O", 0.9462, 0.616, 0.6693], ["Y", 0.6392, 0.1318, 0.6451]]}, "definitions": "The barrier for holes is the channel's valence edge less the insulator's, and that for electrons is the insulator's conduction edge less the channel's. By our own rule, the glass's valence edge passes over one filled level for every 20 anions, which in oxides usually puts it 0.2 to 0.7 eV under the highest, and with nitrogen can put it further. Its conduction edge passes over up to as many empty levels that are spread over fewer than ten atoms.", "run_times": ["r²SCAN and HSE06 on the channel's crystal (4 atoms): 11 s on 16 vCPUs (Intel Xeon).", "melt, quench and vibrations of the glass with PET-MAD, 6 runs (100 atoms): 1,269 to 1,953 s each on 4 vCPUs (AMD EPYC).", "r²SCAN relaxation of the glass in the DFT code, 6 runs (100 atoms): 99 to 642 s each on 16 vCPUs (AMD EPYC, Intel Xeon).", "levels of the glass in the DFT code, once with HSE06 and twice with dielectric-dependent PBE0, 6 runs (100 atoms): 203 to 307 s each on 16 vCPUs (AMD EPYC).", "melt and quench of the insulator on the channel with PET-MAD, 10 runs (287 atoms): 715 to 1,841 s each on 16 vCPUs (AMD EPYC, Intel Xeon).", "r²SCAN relaxation of the stack in the DFT code, 10 runs (377 atoms): 333 to 1,041 s each on 16 vCPUs (AMD EPYC, Intel Xeon)."]}